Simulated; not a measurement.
{"formula": "TiNbMn2", "space_group": "P4/mmm", "property": "Bader charges", "method": {"name": "r²SCAN, with Bader's analysis of the density", "program": "our DFT code", "known_error": "In our tests on over 100 crystals, our DFT code's and VASP's mean charges of an element differed by 0.01 e in the median, and by about 0.3 e at most, in perchlorates, where our DFT code's match a calculation with all the electrons."}, "notes": ["A Bader charge is not an oxidation state: in a salt it's usually smaller, and in an alloy it also counts how the atoms share the space.", "Our own script averages the atoms' charges, and gives any maximum of the density on a bond between two like atoms of a non-metal or metalloid to those atoms.", "Electrons between the atoms, as in an electride, count as an atom's unless the density has a maximum there.", "The remaining notes are on the crystal's structure and ground state.", "r²SCAN can give a metal moments that are too large, or that the real one lacks, and can choose the wrong order."], "values": {"mean_charges_e": {"Ti": 1.22, "Nb": 0.58, "Mn": -0.9}, "mean_basin_volumes_Å3": {"Ti": 9.9, "Nb": 14.6, "Mn": 15.2}}, "structure": {"cell": {"a": 4.264, "c": 3.021}, "sites": [["Ti", "1a", 0, 0, 0], ["Nb", "1c", 0.5, 0.5, 0], ["Mn", "2e", 0, 0.5, 0.5]], "relaxed_in": "r²SCAN", "starting_structure": "a calculated one from the Open Quantum Materials Database"}, "ground_state": {"method": "r²SCAN", "program": "our DFT code", "energy_above_hull_meV_per_atom": 44, "magnetic_order": "ferrimagnetic"}, "notes_on_the_results": {"notes": ["The remaining notes are on the crystal's structure and ground state.", "Another structure of this formula, one built by analogy with a form of TiTaMn₂, in space group Fm-3m, lies 9 meV per atom below the crystal."]}, "run_times": {"this_property": ["Our DFT code, r²SCAN single point with Bader charges (4 atoms, 3,630 k-points, spin-polarised): 74 s on 4 vCPUs (AMD EPYC)."]}}